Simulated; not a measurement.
{"material": "amorphous Ge₄₃Se₄₀S₁₇", "nominal_atomic_percent": {"Ge": 43.0, "S": 17.0, "Se": 40.0}, "how_its_cells_were_made": "A learned potential (a NEP) cooled 6 melts of about 100 atoms (starting temperature 1200 K) at 0.7 K/ps, under 0.3 GPa, and another, PET-MAD, annealed them. VASP, in r²SCAN+rVV10 without spin, then relaxed each glass's atoms and volume at 0 K. The melts were cooled under a load, which was chosen to bring six trial glasses near their measured densities. So fast a quench leaves more disorder than a real glass has, and the composition may really crystallise or unmix.", "cell": "Number 1 of 6. One cell's values scatter about the glass's.", "atoms_in_the_cell": {"Ge": 43, "S": 17, "Se": 40}, "structure": {"method": "A learned potential's quench, last relaxed in r²SCAN+rVV10 by our DFT code.", "cubic_cell_side_angstrom": 13.964, "positions_angstrom": {"Ge": [[3.96, 12.14, 13.32], [8.8, 0.94, 1.58], [9.55, 10.52, 12.32], [5.26, 10.92, 11.0], [6.44, 7.01, 4.69], [6.22, 13.1, 6.52], [0.51, 13.29, 10.57], [11.11, 7.79, 2.4], [9.02, 5.3, 6.05], [4.45, 11.47, 2.89], [10.71, 8.08, 0.01], [2.58, 6.68, 9.31], [5.68, 5.5, 7.95], [2.2, 0.06, 8.88], [0.92, 7.72, 3.92], [5.37, 5.28, 1.43], [11.68, 13.8, 11.76], [13.02, 7.47, 5.66], [0.92, 4.85, 1.44], [12.01, 11.82, 5.91], [0.87, 2.07, 12.02], [8.18, 12.86, 12.19], [9.92, 5.08, 9.72], [3.51, 8.2, 2.24], [13.91, 6.89, 0.42], [6.55, 0.91, 12.77], [5.56, 9.62, 7.78], [8.43, 3.94, 0.48], [8.27, 4.11, 11.96], [0.72, 11.81, 3.93], [10.68, 8.46, 5.84], [6.53, 13.92, 4.19], [4.35, 12.83, 8.24], [3.29, 0.66, 4.07], [9.09, 12.9, 8.53], [0.56, 0.47, 7.05], [13.11, 6.22, 8.51], [12.38, 1.8, 6.51], [3.34, 6.43, 12.93], [1.48, 3.39, 8.38], [9.93, 4.42, 3.68], [0.35, 2.3, 2.98], [12.3, 9.65, 10.76]], "S": [[8.1, 5.95, 10.7], [12.59, 12.07, 10.2], [3.58, 12.48, 4.72], [11.28, 6.83, 9.58], [10.07, 9.9, 10.23], [10.41, 3.64, 11.37], [1.74, 9.72, 4.52], [11.75, 5.85, 3.24], [6.23, 12.67, 2.33], [5.92, 12.77, 9.91], [13.22, 1.29, 10.36], [10.86, 10.33, 7.09], [13.59, 3.1, 0.96], [5.21, 9.44, 3.25], [5.96, 11.08, 13.13], [5.21, 1.77, 4.06], [3.08, 11.11, 11.5]], "Se": [[8.83, 7.49, 7.07], [4.34, 6.11, 3.52], [4.15, 5.58, 10.93], [12.79, 5.17, 6.43], [5.1, 7.51, 0.17], [2.2, 1.78, 5.83], [11.97, 6.2, 13.19], [6.44, 2.81, 11.26], [0.41, 12.04, 6.53], [8.52, 8.48, 13.37], [4.86, 7.63, 6.69], [9.31, 12.93, 0.44], [9.5, 3.72, 7.86], [2.12, 0.96, 2.07], [3.45, 10.65, 7.95], [12.2, 11.31, 3.67], [2.74, 11.33, 1.22], [6.77, 2.22, 1.02], [6.22, 9.02, 10.0], [4.18, 0.52, 13.08], [0.92, 13.65, 12.85], [11.88, 10.11, 13.37], [12.6, 1.14, 4.08], [13.45, 8.67, 2.04], [2.82, 2.05, 10.07], [6.65, 4.67, 5.73], [8.77, 0.73, 3.95], [7.58, 0.72, 7.61], [10.87, 13.78, 6.67], [7.11, 10.86, 6.46], [1.45, 7.88, 12.82], [10.35, 2.61, 0.89], [0.6, 5.1, 10.07], [9.61, 8.97, 3.74], [8.3, 5.7, 2.09], [9.59, 0.39, 10.55], [1.21, 4.38, 3.74], [0.09, 8.24, 7.76], [3.18, 5.01, 7.44], [2.96, 4.41, 0.22]]}}, "density": {"method": "The volume that VASP's r²SCAN+rVV10 gave after the learned potential's quench.", "known_error": "It was about 4% under the measured density in 32 chalcogenide glasses and films.", "g_per_cm3": 4.16}, "thermal_conductivity": {"method": "Calculated by the harmonic theory of Allen and Feldman, in r²SCAN+rVV10 without spin, by our plane-wave PAW DFT code. That relaxed the cell's atoms again at its volume, to 0.003 eV/Å, and found its force constants by perturbation theory, at 300 eV and Γ. They were interpolated to 4×4×4 wavevectors, with the long-ranged forces of the Born charges. A mode's diffusivity sums its couplings to the others by the heat flux, and we gave that sum's delta function a Gaussian's standard deviation of 0.48 meV, which is four spacings of the lower half of the modes. The modes have Bose–Einstein statistics, and the structure is frozen at every temperature. Anharmonicity, the long free paths of sound waves, any electrons' heat and a film's interfaces are left out.", "known_error": "It usually reads low, and it failed its check on changes. For about 35 chalcogenide glasses and films at room temperature, it gave a median of about 0.75 of the measured value, and 0.6 to 1.15 for eight in ten. Most bulk selenides read about 0.7, as did Ge₂Sb₂Te₅, the best-measured film, while one laboratory's films and two Te-rich glasses mostly read high. It followed the changes among bulk Ge–Ga–Se glasses, but among like tellurides it did worse than assuming none. Other temperatures are unchecked, and many such glasses soften or crystallise below 600 K.", "at_300_k_w_per_m_k": 0.179, "along_x_y_and_z_at_300_k_w_per_m_k": [0.163, 0.167, 0.208], "by_temperature_w_per_m_k": {"100 K": 0.156, "150 K": 0.169, "200 K": 0.175, "250 K": 0.178, "300 K": 0.179, "400 K": 0.181, "500 K": 0.182, "600 K": 0.182}}, "dielectric_response": {"method": "Perturbation theory in r²SCAN+rVV10 by our DFT code, on one shifted k-point, with the ions' part from the harmonic modes at Γ. One soft mode can dominate that part in a cell.", "known_error": "These weren't checked against measurements, and defect levels in a quenched cell's gap can inflate them. In 99 chalcogenide cells the electronic constant was a median 6% above that of a method in VASP, and the static one 9%. In this cell, the program warned that the k-points may be too few for this response.", "electronic_dielectric_constant": 8.0, "static_dielectric_constant": 13.5, "mean_born_charges_e": {"Ge": 2.19, "S": -1.79, "Se": -1.59}}, "run_times": ["r²SCAN+rVV10 relaxation, perturbation theory with a field and Allen–Feldman sums in our DFT code (100 atoms): 846 s on 16 vCPUs (AMD EPYC)."]}